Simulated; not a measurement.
{"formula": "SrNiRhAl5", "space_group": "Imm2", "property": "Bader charges", "method": {"name": "r²SCAN, with Bader's analysis of the density", "program": "our DFT code", "known_error": "In our tests on over 100 crystals, our DFT code's and VASP's mean charges of an element differed by 0.01 e in the median, and by about 0.3 e at most, in perchlorates, where our DFT code's match a calculation with all the electrons."}, "notes": ["Sites are numbered by element in the order of the structure's list, and are given only where an element's atoms differ by 0.05 e or more.", "A Bader charge is not an oxidation state: in a salt it's usually smaller, and in an alloy it also counts how the atoms share the space.", "Our own script averages the atoms' charges, and gives any maximum of the density on a bond between two like atoms of a non-metal or metalloid to those atoms.", "Electrons between the atoms, as in an electride, count as an atom's unless the density has a maximum there."], "values": {"mean_charges_e": {"Sr": 1.34, "Ni": -3.49, "Rh": -4.03, "Al": 1.23}, "charges_of_unlike_sites_e": {"Al1": 1.41, "Al2": 1.15, "Al3": 1.23}, "mean_basin_volumes_Å3": {"Sr": 18.9, "Ni": 30.1, "Rh": 36.1, "Al": 11.9}}, "structure": {"cell": {"a": 4.051, "b": 7.189, "c": 9.919}, "sites": [["Sr", "2a", 0, 0, 0], ["Ni", "2b", 0, 0.5, 0.2368], ["Rh", "2b", 0, 0.5, 0.7717], ["Al", "2b", 0, 0.5, 0.0088], ["Al", "4d", 0, 0.1841, 0.6669], ["Al", "4d", 0, 0.1928, 0.3396]], "relaxed_in": "r²SCAN", "starting_structure": "a calculated one from the Open Quantum Materials Database"}, "ground_state": {"method": "r²SCAN", "program": "our DFT code", "energy_above_hull_meV_per_atom": 26, "magnetic_order": "none"}, "run_times": {"this_property": ["Our DFT code, r²SCAN single point with Bader charges (8 atoms, 640 k-points): 27 s on 4 vCPUs (AMD EPYC)."]}}